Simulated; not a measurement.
{"property": "capture of carriers at a defect's level", "host": "wurtzite GaN", "formula": "GaN", "space_group": "P6_3mc", "defect": "As on a site of N next to Ca on a site of Ga", "symbol": "As_N–Ca_Ga", "level": "(0/-1)", "series": ["Capture at the levels of As_N–Ca_Ga in wurtzite GaN", "Capture at the (0/-1) level of As_N in wurtzite GaN, alone and with a neighbouring defect", "Capture at the (0/-1) level of Ca_Ga in wurtzite GaN, alone and with a neighbouring defect"], "method": "Every value is calculated by DFT, and not measured, in our plane-wave PAW DFT code. Each is under its method's name: the screened hybrid HSE06; DD-r²SCAN, which is r²SCAN with a share of 1/ε∞ = 0.184 of unscreened exact exchange; the middle-range hybrid HISS; or plain r²SCAN, whose gap is too narrow. The cell has 156 sites, on r²SCAN's lattice, with one mean-value k-point and smooth cutoffs centred on 480 eV (HSE06 and HISS) and 510 eV (DD-r²SCAN and r²SCAN). Each charge's start came from a search of many sites, shapes and spins in r²SCAN and HSE06, on an earlier build. HSE06 relaxed those starts. To find two states that a downhill path joins, one charge's structure is then given the other charge and relaxed. Each method relaxed both states at those spins, and followed each along the line through the minima, with closed shells kept unpolarised. Lower electronic states were searched for at both minima's structures, and not at the other points. The points take a looser SCF tolerance than the default, which moved a test's energy by under 0.2 meV. Where the carrier leaves its orbital on the defect, the difference of the two curves is extended as a straight line. Levels have Kumagai and Oba's correction (Phys. Rev. B 89, 195205), and count from that method's own band edges. The ions beyond the cell are added, as a second vibration that a point charge displaces, to the relaxation energies, Huang–Rhys factors, light, barriers and cross-sections. Cross-sections follow Alkauskas, Yan and Van de Walle (Phys. Rev. B 90, 075202), on each method's anharmonic curves. All take HSE06's electron–phonon coupling with the bands within 26 meV of the edge, uncorrected for the cell's charge, and a point charge's Sommerfeld factor at HSE06's harmonic mean mass. That analysis is by our own code. There is no spin–orbit coupling, dispersion term, vibrational entropy or narrowing of the gap by vibrations.", "lab_check": {"result": "This kind missed most of the marks that were set before it was compared with measurements. Only its levels passed. The figures are HSE06's, mostly for Si, Ge and GaN, and no gate oxide or silicon nitride was checked.", "levels": "Passed in HSE06 and DD-r²SCAN, and missed in the other two. 55 of 57 were found, and missed by 0.13 eV on average (10% of the gap), and by up to 0.67. DD-r²SCAN's missed by 0.13, HISS's by 0.18 and r²SCAN's by 0.28. Differences within a host missed by 0.14 eV, which is 90% of their mean size, though those over 0.2 eV had the right sign in 93% of pairs. The only three in oxides (Ga₂O₃ and ZnO) were all about 0.4 eV too shallow (34 to 71% of their depth). HSE06's gaps of GaN and AlN are 8% too narrow, and the other hybrids' 5 to 16% too wide. Oxides' gaps may be further off.", "relaxation_energies": "Missed. 20 were too large by 0.17 eV on average (53% of the measured mean), as an offset and not a factor, and the other hybrids' were larger still. In GaN about 0.07 eV of that comes from how the measured ones are defined. Changes within a host were good to 28%, and those over 0.1 eV had the right sign in 96% of pairs. Ten phonon energies were 37% too low, largely as they leave out the ions beyond the cell.", "light": "Missed. All 16 energies were too low, by 0.45 eV on average (17%; DD-r²SCAN's missed by 12% and HISS's by 11%) and by up to 1.3 in ZnO, though changes over 0.2 eV within a host all had the right sign. Ten widths in GaN were within 11% on average, but their order was unreliable.", "cross_sections": "Missed badly. 30 of 44 got a value. The 16 that release under three times their relaxation energy were off by a median factor of 10, and by up to 10⁵. The other 14 were off by a median factor of about 6,000, and by up to 10¹⁰ or more, nearly all too low, as were all 7 at attractive centres.", "barriers": "Missed. The cross-sections' own had a value for only 11, which missed by 0.02 eV on average, or as much as their size. Of the 16 classical barriers on the curves, 8 were under 0.1 eV, and the rest were 0.12 to 2.3 eV. So a high barrier or a small cross-section here doesn't show that the real capture is slow."}, "known_error": "A random sample, of 69 levels of 25 defects, was repeated in HSE06 in a cell about twice as large, at one k-point. In gaps over 2 eV the levels moved by 0.3% of the gap on average, the relaxation energies by 1.5% of their mean and the barriers by 5% of theirs. In narrower gaps those were 1.3%, 7% and 27%, the last mostly in a few cases. Cross-sections typically moved under twofold, but at worst by over 10⁵ (in Ge). By the later, fuller set of those repeats, about one in nine distances between the minima, and one in seven Huang–Rhys factors, moved by 10% or more. Searching 26 crossings in all coordinates changed their barriers by about 20% of their mean, and lowered 5 by over 0.1 eV. In a small cell, VASP's HSE06 repeated 172 sums of the two relaxation energies to 0.3% of their mean in the wider gaps, and to 0.5% in the narrower. In one more it ended in another electronic state, and was 55% higher. A barrier that rests on an extended curve is rough. Searching 61 defects again, with three times the random moves, found a lower state at 7 of their 183 stable charges (4%).", "definitions": "Q is the mass-weighted distance along the straight line from the higher charge's minimum (x = 0) to the lower's (x = 1). A charge's relaxation energy is its energy at the other's structure above its own minimum. Its phonon energy is from the cell's curvature along Q about that minimum, and its Huang–Rhys factor counts the phonons in its relaxation. A barrier on the curves is the least classical energy at which the two states meet, with the carrier at its band's edge. Tunnelling or a crossing off the line can make a real activation energy far lower, and a repulsive centre's field adds to it. Marcus's is (released − λ)²/4λ, for the mean relaxation energy λ, where the two are within twofold. A capture is inverted if it releases more than the final charge's relaxation energy. Light's energies are vertical ones, between the level and that band's edge. They're given where they lie in the gap and both charges keep the carrier on the defect, and don't show that it glows. A width is at half height, for a Gaussian. It takes one vibration along the line for all those in the cell, and so is narrower than they would give wherever soft and stiff ones both take part. A cross-section is for direct capture by many phonons alone, into one final structure, and is the coefficient over √(3kT/m), with the density-of-states mass. It leaves out capture through excited or hydrogen-like states, other vibrations, Auger capture and light, so a real one can be far larger. The carrier is taken to be in its band, though many oxides trap holes by themselves. A host's atom between the sites, with an empty site beside it, has sometimes just swung aside by about 1 Å, with its bonds whole. A small v is a vacancy.", "notes_with_values_in_HSE06_unless_they_name_another_method": ["Some of these results are doubtful; see the notes after them."], "band_gap_eV": {"HSE06": 3.21, "DD-r²SCAN": 3.69, "HISS": 4.06, "r²SCAN": 2.36}, "level_above_valence_band_eV": {"HSE06": 1.29, "DD-r²SCAN": 1.52, "HISS": 1.63, "r²SCAN": 0.82}, "distance_between_the_minima_u½Å": {"HSE06": 2.54, "DD-r²SCAN": 2.5, "HISS": 2.49, "r²SCAN": 2.33}, "longest_move_of_an_atom_Å": {"HSE06": 0.18, "DD-r²SCAN": 0.17, "HISS": 0.18, "r²SCAN": 0.16}, "part_of_each_relaxation_energy_from_ions_beyond_the_cell_eV": 0.14, "states": [{"charge": 0, "net_spin_μB": 1, "structure_in_HSE06": "One As lies on a 4-fold site of N, with 3 Ga at 2.28 Å and 1 Ca at 2.63 Å. One Ca lies 0.61 Å from a 4-fold site of Ga, with 4 N at 2.18 to 2.50 Å, 1 As at 2.63 Å and 3 Ga at 2.83 Å. Those two atoms are 2.63 Å apart.", "relaxation_energy_eV": {"HSE06": 0.52, "DD-r²SCAN": 0.54, "HISS": 0.58, "r²SCAN": 0.43}, "phonon_energy_meV": {"HSE06": 23, "DD-r²SCAN": 24, "HISS": 25, "r²SCAN": 22}, "Huang_Rhys_factor": {"HSE06": 18.0, "DD-r²SCAN": 18.0, "HISS": 19.0, "r²SCAN": 14.0}}, {"charge": -1, "net_spin_μB": 0, "structure_in_HSE06": "One As lies on a 4-fold site of N, with 3 Ga at 2.25 Å and 1 Ca at 2.54 Å. One Ca lies 0.71 Å from a 4-fold site of Ga, with 4 N at 2.20 to 2.46 Å, 1 As at 2.54 Å and 3 Ga at 2.79 to 2.80 Å. Those two atoms are 2.54 Å apart.", "relaxation_energy_eV": {"HSE06": 0.57, "DD-r²SCAN": 0.58, "HISS": 0.61, "r²SCAN": 0.5}, "phonon_energy_meV": {"HSE06": 23, "DD-r²SCAN": 24, "HISS": 25, "r²SCAN": 23}, "Huang_Rhys_factor": {"HSE06": 20.0, "DD-r²SCAN": 20.0, "HISS": 20.0, "r²SCAN": 17.0}}], "electron_capture": {"reaction": "As_N–Ca_Ga(0) + e⁻ → As_N–Ca_Ga(-1)", "centre": "neutral", "energy_released_eV": {"HSE06": 1.93, "DD-r²SCAN": 2.17, "HISS": 2.43, "r²SCAN": 1.55}, "Marcus's_barrier_eV": {"HSE06": 0.88, "DD-r²SCAN": 1.17, "HISS": 1.4, "r²SCAN": 0.63}, "emitted_light_eV": {"HSE06": 1.36, "DD-r²SCAN": 1.59, "HISS": 1.81, "r²SCAN": 1.04}, "its_width_at_0_K_eV": {"HSE06": 0.36, "DD-r²SCAN": 0.36, "HISS": 0.37, "r²SCAN": 0.35}, "absorbed_light_that_frees_the_carrier_eV": {"HSE06": 2.45, "DD-r²SCAN": 2.71, "HISS": 3.01, "r²SCAN": 1.97}, "doubts_on_the_cross_section": "In HSE06 the capture releases over three times its relaxation energy, where one vibration gives far too little, and other routes usually take over.", "direct_multiphonon_cross_section_at_300_K_cm²": {"HSE06": 7.7e-23, "DD-r²SCAN": "under 1e-24", "HISS": "under 1e-24", "r²SCAN": 1.9e-20}, "in_HSE06": {"coupling_eV_per_u½Å": 0.0084, "coupling_taken_at": "As_N–Ca_Ga(-1)", "Sommerfeld_factor_at_300_K": 1.0, "coefficient_at_300_K_cm³_per_s": 2e-15, "cross_section_cm²": {"150 K": 6.5e-24, "450 K": 8.5e-22}, "its_activation_energy_near_300_K_eV": 0.13}}, "hole_capture": {"reaction": "As_N–Ca_Ga(-1) + h⁺ → As_N–Ca_Ga(0)", "centre": "attractive", "energy_released_eV": {"HSE06": 1.29, "DD-r²SCAN": 1.52, "HISS": 1.63, "r²SCAN": 0.82}, "barrier_rests_on_an_extended_curve_in": "HSE06, DD-r²SCAN, HISS and r²SCAN", "Marcus's_barrier_eV": {"HSE06": 0.25, "DD-r²SCAN": 0.41, "HISS": 0.45, "r²SCAN": 0.07}, "emitted_light_eV": {"HSE06": 0.77, "DD-r²SCAN": 0.98, "HISS": 1.05, "r²SCAN": 0.39}, "its_width_at_0_K_eV": {"HSE06": 0.34, "DD-r²SCAN": 0.34, "HISS": 0.36, "r²SCAN": 0.31}, "absorbed_light_that_frees_the_carrier_eV": {"HSE06": 1.85, "DD-r²SCAN": 2.1, "HISS": 2.25, "r²SCAN": 1.32}, "doubts_on_the_cross_section": "The coupling along the line is very weak, as it is where symmetry forbids it, so other vibrations, or a band just past the edge, may carry the capture. An attractive centre often captures much faster through its hydrogen-like states.", "direct_multiphonon_cross_section_at_300_K_cm²": {"HSE06": 7.8e-19, "DD-r²SCAN": 2.2e-20, "HISS": 1.4e-20, "r²SCAN": 8.2e-17}, "its_range_among_the_hybrids_in_decades": 1.7, "in_HSE06": {"coupling_eV_per_u½Å": 0.0018, "coupling_taken_at": "As_N–Ca_Ga(0)", "Sommerfeld_factor_at_300_K": 12.0, "coefficient_at_300_K_cm³_per_s": 7.8e-12, "cross_section_cm²": {"150 K": 5.1e-19, "450 K": 1.5e-18}, "its_activation_energy_near_300_K_eV": 0.03}}, "agreement_between_methods": {"the_level_lies": {"in the gap's lower half": "HSE06, DD-r²SCAN, HISS and r²SCAN"}, "the_lower_barrier_on_the_curves_is": {"the hole's": "HSE06, DD-r²SCAN, HISS and r²SCAN"}, "the_electron's_capture_is": {"inverted": "HSE06, DD-r²SCAN, HISS and r²SCAN"}, "the_hole's_capture_is": {"inverted": "HSE06, DD-r²SCAN, HISS and r²SCAN"}, "range_of_λ_among_the_hybrids_as_percent_of_its_mean": 10}, "atoms_in_HSE06": {"orbital_that_takes_the_carrier": "By Löwdin's projections at x = 0.5 and one k-point, which can make like atoms differ, it has 61% on As1 (mostly p), and 4% on the half of the atoms that is furthest from the defect.", "bonds_and_near_distances_that_change_most_Å_from_0_to_-1": ["As1–Ca1 2.632 → 2.540", "N4–Ca1 2.502 → 2.461", "Ga3–As1 2.284 → 2.251", "Ga1–As1 2.282 → 2.250", "Ga2–As1 2.282 → 2.250", "Ga3–N5 1.914 → 1.943"], "columns": "atom | place at x = 0, in Å from the defect's middle | move to x = 1, in Å | moments at x = 0 and 1, in μB | Bader charges likewise", "nearest_atoms": ["As1 | -0.01 0.00 1.32 | 0.00 0.00 -0.18 | 0.53 0.00 | -0.82 -1.14", "Ca1 | 0.01 0.00 -1.32 | 0.00 0.00 -0.09 | 0.10 0.00 | 1.40 1.39", "N1 | 1.90 -1.09 -1.45 | 0.02 -0.01 -0.05 | 0.02 0.00 | -1.73 -1.73", "N2 | 0.00 2.18 -1.44 | 0.00 0.02 -0.05 | 0.02 0.00 | -1.73 -1.73", "N3 | -1.89 -1.08 -1.45 | -0.02 -0.01 -0.05 | 0.02 0.00 | -1.73 -1.73", "Ga1 | -1.91 -1.09 1.95 | 0.09 0.05 0.02 | 0.02 0.00 | 1.51 1.47", "Ga2 | 0.00 2.19 1.95 | 0.00 -0.10 0.02 | 0.02 0.00 | 1.51 1.47", "Ga3 | 1.90 -1.09 1.95 | -0.09 0.05 0.03 | 0.02 0.00 | 1.51 1.47", "N4 | 0.01 0.01 -3.82 | 0.00 0.00 -0.04 | 0.01 0.00 | -1.70 -1.70", "N5 | 3.31 0.00 1.25 | -0.02 -0.01 0.01 | 0.00 0.00 | -1.68 -1.68"]}, "curves_in_HSE06": {"columns": "x | Q in u½Å | the cell's energy in eV above its own minimum, of As_N–Ca_Ga(0) | of As_N–Ca_Ga(-1). Brackets mark a point that the curve leaves out, as one charge's electrons are changing their state there or before it, and a dash one that wasn't obtained.", "points": ["-2.43 | -6.19 | 2.604 | 4.970", "-1.80 | -4.59 | 1.406 | 3.334", "-1.20 | -3.05 | 0.609 | 2.056", "-0.60 | -1.52 | 0.147 | 1.083", "0.00 | 0.00 | 0.000 | 0.424", "0.25 | 0.64 | 0.025 | 0.238", "0.50 | 1.27 | 0.097 | 0.106", "0.75 | 1.91 | 0.215 | 0.026", "1.00 | 2.54 | 0.376 | 0.000", "1.58 | 4.01 | 0.885 | 0.140", "2.19 | 5.58 | (1.422) | 0.601", "2.82 | 7.17 | – | 1.403", "3.47 | 8.83 | – | 2.604"]}, "host_crystal": {"primitive_cell_Å": ["3.1839 0.0000 0.0000", "-1.5920 2.7574 0.0000", "0.0000 0.0000 5.1846"], "supercell_matrix": [[3, -1, 1], [-2, -3, 2], [1, -2, -2]], "nearest_image_Å": 12.6, "means_over_directions_in_r²SCAN": {"optical_permittivity": 5.43, "static_permittivity": 9.95, "mean_longitudinal_optical_phonon_meV": 91}, "masses_of_one_band_and_valley_in_HSE06": {"electron": {"density_of_states": 0.2, "harmonic_mean": 0.2}, "hole": {"density_of_states": 1.4, "harmonic_mean": 0.51}}}, "notes_on_the_results": {"notes_with_values_in_HSE06_unless_they_name_another_method": ["In the search for starts this pair at -1 lay above its separated parts at every Fermi level, so there it isn't bound, and would last only while they can't move."]}, "run_times": ["HSE06 relaxation and search for lower electronic states in our DFT code, 3 runs (156 atoms): 22 to 24 s each on one H100.", "HSE06 in our DFT code: both charges' relaxations, the points of both curves, and the searches for lower electronic states (156 atoms): 198 s on one H100.", "HSE06 relaxation of the perfect supercell, and band edges in the primitive cell, in our DFT code (156 atoms): 19 s on one H200.", "HSE06 electron–phonon couplings with the band edges in our DFT code (156 atoms): 138 s on one H100.", "DD-r²SCAN in our DFT code: both charges' relaxations, the points of both curves, and the searches for lower electronic states (156 atoms): 195 s on one H100.", "DD-r²SCAN relaxation of the perfect supercell, and band edges in the primitive cell, in our DFT code (156 atoms): 17 s on one H200.", "HISS in our DFT code: both charges' relaxations, the points of both curves, and the searches for lower electronic states (156 atoms): 258 s on one H100.", "HISS relaxation of the perfect supercell, and band edges in the primitive cell, in our DFT code (156 atoms): 28 s on one H200.", "r²SCAN in our DFT code: both charges' relaxations, the points of both curves, and the searches for lower electronic states (156 atoms): 667 s on 32 vCPUs (AMD EPYC 9755).", "r²SCAN relaxation of the perfect supercell, and band edges in the primitive cell, in our DFT code (156 atoms): 12 s on one H200."]}